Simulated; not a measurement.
{"formula": "Li2LaNpO2Se2", "space_group": "P4mm", "property": "electric field gradients and quadrupole couplings", "method": {"name": "r²SCAN", "program": "dft", "known_error": "In our tests on 74 crystals, none a known magnet or with a U, 83 quadrupole couplings lay typically 10% from the measured ones, but small ones can be far off, and in four salts with nearly degenerate d orbitals Fe's Mössbauer splittings were mostly 1.6 to 3 times too large."}, "notes": ["The gradients are for atoms at rest. Vzz is the tensor's principal value of largest size. A coupling is the size of eQVzz/h, for the isotope's tabulated quadrupole moment Q (Stone, IAEA, INDC(NDS)-0833, 2021). A site's number counts its element's sites in the structure's order.", "Spin–orbit coupling is left out, which can move the gradients at and beside Np. In our tests it moved some heavy elements' by next to nothing, and Bi's in Bi₂Se₃ by over half.", "The remaining notes are on the crystal's structure and ground state.", "A partly filled 5f shell has several states in r²SCAN, and a calculation can end in one that is up to 0.1 eV per atom above the lowest, with another gap and another ranking of the magnetic orders.", "The ground state's moments on neptunium are the spins alone, without the orbital moments that spin–orbit coupling brings. The real moments on neptunium, and their order, may be quite different, or they may vanish.", "r²SCAN puts the filled 5f levels of neptunium too high and the empty ones too low, so the real gap may be much wider than r²SCAN's.", "r²SCAN can choose the wrong magnetic order, or give one to a crystal that really has none."], "caution": "Some of these results are doubtful; see the notes after them.", "structure": {"cell": {"a": 4.042, "c": 9.056}, "sites": [["Li", "2c", 0.5, 0, 0], ["La", "1a", 0, 0, 0.3691], ["Np", "1b", 0.5, 0.5, 0.6399], ["O", "2c", 0.5, 0, 0.5078], ["Se", "1a", 0, 0, 0.8309], ["Se", "1b", 0.5, 0.5, 0.1743]], "relaxed_in": "r²SCAN", "starting_structure": "a calculated one from the Open Quantum Materials Database"}, "values": {"sites": {"Li": {"Vzz_1e21_V_per_m2": 0.031, "asymmetry": 0.97, "isotope": "7Li", "quadrupole_coupling_size_MHz": 0.03, "highest_NQR_line_MHz": 0.017}, "La": {"Vzz_1e21_V_per_m2": 8.19, "asymmetry": 0.0, "Vzz_axis": "along c", "isotope": "139La", "quadrupole_coupling_size_MHz": 40.8, "highest_NQR_line_MHz": 8.75}, "Np": {"Vzz_1e21_V_per_m2": null}, "O": {"Vzz_1e21_V_per_m2": -0.79, "asymmetry": 0.59, "isotope": "17O", "quadrupole_coupling_size_MHz": 0.49, "highest_NQR_line_MHz": 0.139}, "Se1": {"Vzz_1e21_V_per_m2": -1.9, "asymmetry": 0.0}, "Se2": {"Vzz_1e21_V_per_m2": 0.31, "asymmetry": 0.18}}}, "ground_state": {"method": "r²SCAN", "program": "dft", "energy_above_hull_meV_per_atom": null, "magnetic_order": "antiferromagnetic"}, "notes_on_the_results": {"notes": ["In 10²¹ V/m², Vzz comes out as +29.6 (asymmetry 0.06) at Np. That isn't given as a value, since the f shell may be partly filled, and this calculation can't be relied on for which of its orbitals are filled.", "The gradients are those of the magnetic state, whose order, uneven filling of the orbitals or slight distortion can give a site a gradient or an asymmetry that the structure's symmetry forbids. Where it makes a site's atoms differ, the largest is given. Vzz runs from −1.90 to −0.79 at Se1. An NQR line leaves out the hyperfine field of that order, which would split it.", "Where the asymmetry is near 1, Vzz's sign and axis say little.", "The remaining notes are on the crystal's structure and ground state.", "An order of the f orbitals shifts atoms by up to 0.02 Å, which is averaged out in the structure that is given.", "The gap can differ in other magnetic orders that lie close in energy.", "The f electrons can settle in several states here, and a plain start needn't reach the lowest. So after a first relaxation and search of the magnetic orders, the DFT code searched for it, on coarse settings and with no symmetry imposed. The r²SCAN structure and order were then found again, starting from that search's orbitals, which have less symmetry than the structure that is given, as the final ones may. A lower state may still exist, as in a larger cell. The crystal isn't compared with competing phases, since their orbitals weren't searched in that way. The ground state wasn't run with spin–orbit coupling."]}, "run_times": {"this_property": ["r²SCAN single point with electric field gradients (16 atoms, 128 k-points, spin-polarised): 2.6 min on 4 vCPUs (Intel Xeon)."]}}